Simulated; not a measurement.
{"material": "amorphous SiO₂/largely crystalline HfO₂ with an oxide layer of 50% Ce and 50% Y", "family": "dipole layers between amorphous silica and largely crystalline hafnia", "design": {"dopant": "Y", "codopant": "Ce", "share": 50}, "added_cations_1e14_per_cm2": {"Ce": 3.63, "Y": 3.63}, "method": "Learned potentials made this structure. NEP89 quenched the two films, and PET-MAD relaxed them, and then, with every mass set to 25 u, melted the middle of the stack at 5000 K, held it at 3200 K for 4.5 ps, cooled it to 1400 K in 9 ps and then to 100 K, and relaxed it. r²SCAN at 500 eV (PAW, Γ point, dipole correction) then relaxed it for up to 12 steps, towards 0.12 eV/Å. Atoms tagged 0 stayed where the potentials put them, and those tagged 2 moved as one body. The undoped stacks' and crystalline oxides' values were calculated beforehand in the DFT code, with the same PAW files. A threshold shift is the vacuum step of a blank, which is the same stack with a layer of HfO₂, less this stack's.", "check_against_measurements": "This method missed its check: for six elements, differences between mean shifts were 0.32 V off, where 0.25 was allowed and predicting no change gives 0.44. That supports a large change's direction, and not its size. The other quantities are unchecked. No measured shift was compared for Ce. Measured with Y alone, in other stacks: −0.14 V for 0.1 nm of its oxide, and −0.22 V for 0.7 nm (Zheng et al., IEEE Transactions on Electron Devices, 2022).", "limits": "There is no silicon channel, gate metal or fixed charge, and the layer was put at the interface by hand. The potentials have no explicit long-range electrostatics. PET-MAD's energies favour large dipoles more than r²SCAN's do, so it probably exaggerates differences between layers. The slab's free faces can set its gap. The melt's height is fixed by an assumed volume for each oxide, which the added thickness mostly repeats.", "note": "This is one small glass. Its step scatters from glass to glass by 0.6 to 1.2 V, depending on the layer, so only the mean of many is a prediction. A state's shares are as the DFT code divides it among the atoms, and another division would give other shares.", "zero_of_the_shifts": "The blank only adds HfO₂ to HfO₂, which should shift nothing, yet its vacuum step lies 0.26 ± 0.05 V from that of the stack with no layer, for an unknown cause. So the zero of these shifts is unsure by about that much, and those from the blank were mostly more negative than the measured ones.", "threshold_shift_of_all_cells_V": {"mean": -0.413, "standard_error": 0.062, "cells": 125, "mean_from_the_stack_with_no_layer": -0.145}, "r2SCAN": {"vacuum_step_hafnia_less_silica_eV": -1.424, "slab_gap_eV": 1.518, "highest_filled_state_shares": {"O": 0.96, "Si": 0.01, "Hf": 0.01, "Y": 0.01, "Ce": 0.01}, "lowest_empty_state_shares": {"O": 0.04, "Si": 0.0, "Hf": 0.0, "Y": 0.0, "Ce": 0.96}, "threshold_shift_V": -0.193, "largest_force_left_eV_per_angstrom": 0.035, "dopants": {"Ce": {"effective_coordination_number": 4.89, "oxygen_bond_angstrom": 2.216, "share_of_its_oxygens_on_Si": 0.35, "share_of_its_oxygens_on_Hf": 0.55}, "Y": {"effective_coordination_number": 5.38, "oxygen_bond_angstrom": 2.258, "share_of_its_oxygens_on_Si": 0.33, "share_of_its_oxygens_on_Hf": 0.67}}, "Si_O_Si_bridges": 42, "oxygens_on_one_Si": 12, "O_O_bonds": 0}, "structure_from_the_learned_potentials": {"cell_angstrom": [10.5, 10.5, 29.0], "elements": "O O O O Si O Si O O O O O Si O O Si Si Si O Si Si O O O Si O Si O O Si O O O Si O O O O O Si Si O O Si O O O O O Si Si O O O O O O Si Si O Si O O O Si Si O O Si O O Si O O Hf Hf O O O O O O O O O Hf Hf O Hf O Hf Hf Hf Hf O O Hf O Hf O O O O O O O O Hf Hf O Hf Hf Hf O O O Hf O O O O O O Hf O Hf O O O O O O Hf Hf O O O Hf O O O O Hf Hf O O O O O Y O O O O Ce O Ce O Y Ce O Y Y Ce O O", "tags": "1011000011011110101110010000111011011111000100010111010000001110010100101121121211222112121112222122121112122222112222212112111112122121111222121111111111111111111111", "positions_angstrom": [[5.213, 7.561, 10.221], [8.443, 6.073, 7.606], [8.35, 4.974, 15.733], [5.427, 9.856, 11.647], [9.724, 2.888, 8.087], [2.887, 0.908, 7.792], [4.263, 3.494, 6.759], [10.034, 6.24, 5.596], [0.682, 9.371, 9.908], [2.242, 9.685, 12.002], [4.219, 4.968, 6.092], [9.96, 6.602, 9.864], [3.532, 1.777, 9.031], [6.984, 7.683, 12.238], [1.197, 5.036, 11.201], [7.697, 0.242, 5.617], [2.789, 2.109, 11.933], [8.454, 5.959, 5.972], [9.324, 0.491, 11.586], [2.756, 5.076, 11.688], [8.728, 3.443, 15.336], [3.634, 6.554, 7.954], [2.22, 6.694, 5.79], [2.555, 1.861, 10.325], [1.938, 1.7, 6.705], [7.77, 4.581, 5.382], [6.352, 8.117, 5.876], [4.83, 7.526, 5.732], [6.96, 1.559, 11.079], [5.975, 0.372, 10.506], [9.12, 1.927, 9.288], [3.028, 2.708, 6.003], [8.908, 8.77, 8.696], [9.026, 5.588, 9.007], [8.655, 2.882, 6.9], [7.855, 5.113, 10.029], [4.428, 7.968, 12.901], [2.76, 5.9, 13.052], [4.037, 1.372, 12.67], [8.65, 1.732, 10.851], [7.491, 9.409, 8.26], [9.236, 10.458, 5.173], [0.541, 7.594, 7.691], [1.743, 8.666, 10.907], [6.641, 9.567, 5.144], [3.904, 3.24, 8.352], [10.012, 4.357, 8.722], [6.839, 9.89, 9.608], [6.643, 8.289, 7.459], [3.882, 6.888, 9.548], [8.178, 4.637, 11.557], [2.72, 7.942, 9.896], [7.672, 0.173, 7.251], [0.794, 7.606, 11.794], [0.144, 10.117, 7.458], [0.609, 8.67, 5.289], [5.844, 3.1, 6.588], [0.024, 8.908, 8.539], [0.727, 7.261, 6.09], [7.322, 1.73, 5.065], [0.11, 6.216, 11.297], [6.516, 9.682, 14.632], [3.625, 5.558, 10.412], [1.306, 0.767, 5.533], [0.179, 10.134, 5.828], [5.549, 8.181, 11.734], [0.671, 2.4, 7.506], [9.344, 5.675, 12.192], [3.73, 6.478, 6.357], [7.495, 7.1, 5.33], [4.867, 1.058, 9.575], [7.357, 3.101, 5.971], [2.676, 10.195, 18.783], [7.958, 10.164, 16.782], [7.351, 7.191, 23.507], [0.69, 3.658, 19.8], [7.8, 2.755, 14.17], [8.499, 1.942, 23.935], [2.629, 7.444, 18.783], [8.825, 3.693, 22.122], [1.549, 10.237, 14.416], [0.047, 8.946, 20.126], [3.249, 5.438, 23.933], [0.852, 3.689, 21.929], [0.812, 8.941, 23.888], [1.122, 0.407, 19.704], [0.936, 1.746, 14.702], [8.5, 8.94, 23.935], [3.768, 8.876, 17.906], [6.1, 3.694, 21.923], [6.373, 8.664, 16.302], [7.541, 0.852, 15.196], [0.894, 7.077, 19.772], [7.352, 3.692, 23.509], [3.255, 8.945, 23.932], [6.059, 8.943, 23.876], [4.691, 8.944, 22.402], [8.071, 7.638, 16.78], [9.943, 8.942, 22.413], [3.254, 1.942, 23.931], [4.785, 4.346, 14.516], [3.571, 3.692, 22.114], [8.337, 2.341, 16.536], [1.927, 2.205, 19.461], [5.501, 9.874, 17.728], [3.575, 7.192, 22.122], [10.295, 3.336, 15.048], [4.69, 1.944, 22.402], [7.354, 0.19, 23.508], [0.81, 1.943, 23.89], [9.942, 1.943, 22.414], [2.104, 3.69, 23.512], [8.918, 1.724, 18.443], [8.181, 10.475, 19.35], [8.824, 7.195, 22.117], [6.054, 5.442, 23.879], [2.104, 7.192, 23.513], [6.101, 7.19, 21.921], [0.853, 7.194, 21.928], [4.797, 5.511, 20.268], [3.574, 0.194, 22.115], [10.086, 5.546, 20.269], [10.329, 7.28, 18.088], [2.109, 0.191, 23.514], [2.461, 2.056, 15.802], [6.148, 7.137, 19.821], [1.983, 5.151, 19.421], [9.998, 1.904, 20.281], [4.857, 1.986, 20.354], [0.807, 5.446, 23.88], [9.823, 3.65, 18.313], [8.497, 5.444, 23.932], [4.688, 5.441, 22.404], [5.856, 3.635, 19.779], [6.058, 1.944, 23.876], [5.016, 8.821, 20.214], [5.124, 7.145, 18.016], [3.634, 5.62, 18.404], [7.13, 5.253, 19.216], [8.827, 0.192, 22.123], [0.853, 0.191, 21.933], [6.102, 0.191, 21.922], [9.07, 9.064, 18.213], [9.938, 5.445, 22.408], [6.065, 6.944, 15.129], [7.125, 2.32, 19.064], [10.402, 0.274, 18.071], [9.524, 0.647, 14.516], [3.414, 3.629, 11.99], [4.223, 3.068, 16.19], [1.425, 2.018, 12.781], [5.628, 1.703, 15.104], [4.669, 3.849, 18.197], [8.876, 3.186, 11.536], [10.387, 9.769, 13.09], [3.225, 5.325, 16.496], [7.878, 6.722, 13.978], [9.373, 8.109, 13.941], [6.075, 0.29, 19.674], [8.749, 5.741, 17.959], [7.902, 7.806, 19.322], [5.747, 2.98, 13.218], [3.734, 9.931, 13.755], [4.0, 6.37, 14.718], [3.96, 8.633, 15.874], [6.938, 4.797, 12.538]]}, "structure_after_r2SCAN": {"cell_angstrom": [10.5, 10.5, 29.0], "elements": "O O O O Si O Si O O O O O Si O O Si Si Si O Si Si O O O Si O Si O O Si O O O Si O O O O O Si Si O O Si O O O O O Si Si O O O O O O Si Si O Si O O O Si Si O O Si O O Si O O Hf Hf O O O O O O O O O Hf Hf O Hf O Hf Hf Hf Hf O O Hf O Hf O O O O O O O O Hf Hf O Hf Hf Hf O O O Hf O O O O O O Hf O Hf O O O O O O Hf Hf O O O Hf O O O O Hf Hf O O O O O Y O O O O Ce O Ce O Y Ce O Y Y Ce O O", "tags": "1011000011011110101110010000111011011111000100010111010000001110010100101121121211222112121112222122121112122222112222212112111112122121111222121111111111111111111111", "positions_angstrom": [[5.168, 7.638, 10.189], [8.443, 6.073, 7.606], [8.178, 5.069, 15.631], [5.388, 9.928, 11.619], [9.724, 2.888, 8.087], [2.887, 0.908, 7.792], [4.263, 3.494, 6.759], [10.034, 6.24, 5.596], [0.673, 9.394, 9.902], [2.202, 9.723, 12.002], [4.219, 4.968, 6.092], [9.925, 6.633, 9.848], [3.521, 1.788, 9.021], [6.929, 7.774, 12.207], [1.162, 5.091, 11.11], [7.697, 0.242, 5.617], [2.74, 2.173, 11.907], [8.454, 5.959, 5.972], [9.303, 0.542, 11.575], [2.706, 5.136, 11.624], [8.608, 3.547, 15.24], [3.634, 6.554, 7.954], [2.22, 6.694, 5.79], [2.538, 1.9, 10.307], [1.938, 1.7, 6.705], [7.77, 4.581, 5.382], [6.352, 8.117, 5.876], [4.83, 7.526, 5.732], [6.948, 1.61, 11.038], [5.978, 0.417, 10.476], [9.112, 1.943, 9.284], [3.028, 2.708, 6.003], [8.906, 8.773, 8.699], [9.021, 5.586, 9.0], [8.655, 2.882, 6.9], [7.836, 5.131, 10.014], [4.354, 8.045, 12.841], [2.657, 6.013, 12.95], [4.0, 1.463, 12.639], [8.631, 1.783, 10.841], [7.491, 9.409, 8.26], [9.236, 10.458, 5.173], [0.541, 7.594, 7.691], [1.704, 8.688, 10.926], [6.641, 9.567, 5.144], [3.904, 3.24, 8.352], [10.012, 4.357, 8.722], [6.838, 9.908, 9.604], [6.643, 8.289, 7.459], [3.86, 6.91, 9.538], [8.155, 4.684, 11.55], [2.653, 7.895, 9.937], [7.672, 0.173, 7.251], [0.711, 7.656, 11.806], [0.144, 10.117, 7.458], [0.609, 8.67, 5.289], [5.844, 3.1, 6.588], [0.024, 8.908, 8.539], [0.727, 7.261, 6.09], [7.322, 1.73, 5.065], [0.067, 6.258, 11.282], [6.137, 9.931, 14.545], [3.66, 5.563, 10.393], [1.306, 0.767, 5.533], [0.179, 10.134, 5.828], [5.491, 8.262, 11.696], [0.671, 2.4, 7.506], [9.315, 5.718, 12.192], [3.73, 6.478, 6.357], [7.495, 7.1, 5.33], [4.86, 1.078, 9.547], [7.357, 3.101, 5.971], [2.351, 10.468, 18.706], [7.697, 10.249, 16.626], [6.987, 7.51, 23.409], [0.372, 3.969, 19.717], [7.713, 2.855, 14.052], [8.135, 2.26, 23.837], [2.316, 7.728, 18.677], [8.461, 4.012, 22.024], [1.433, 10.344, 14.395], [-0.304, 9.25, 20.03], [2.884, 5.756, 23.835], [0.487, 4.007, 21.831], [0.448, 9.26, 23.79], [0.806, 0.699, 19.622], [0.818, 1.832, 14.643], [8.136, 9.258, 23.837], [3.502, 9.164, 17.878], [5.735, 4.012, 21.825], [6.072, 8.863, 16.219], [7.372, 0.992, 15.078], [0.587, 7.374, 19.685], [6.987, 4.01, 23.411], [2.89, 9.264, 23.834], [5.694, 9.262, 23.778], [4.326, 9.262, 22.304], [7.766, 7.738, 16.696], [9.578, 9.261, 22.315], [2.889, 2.261, 23.833], [4.66, 4.572, 14.469], [3.206, 4.01, 22.016], [8.174, 2.46, 16.429], [1.598, 2.496, 19.425], [5.236, 10.148, 17.627], [3.211, 7.511, 22.024], [10.182, 3.448, 14.986], [4.326, 2.262, 22.304], [6.99, 0.509, 23.41], [0.445, 2.262, 23.792], [9.578, 2.261, 22.316], [1.74, 4.009, 23.414], [8.611, 2.033, 18.398], [7.846, 10.797, 19.208], [8.459, 7.513, 22.019], [5.69, 5.761, 23.781], [1.74, 7.51, 23.415], [5.737, 7.509, 21.823], [0.489, 7.513, 21.83], [4.438, 5.812, 20.17], [3.21, 0.513, 22.017], [9.76, 5.856, 20.172], [10.024, 7.568, 18.015], [1.744, 0.51, 23.416], [2.338, 2.202, 15.72], [5.821, 7.419, 19.734], [1.643, 5.453, 19.297], [9.651, 2.234, 20.196], [4.535, 2.299, 20.256], [0.442, 5.765, 23.782], [9.518, 3.972, 18.208], [8.132, 5.763, 23.834], [4.323, 5.76, 22.306], [5.54, 3.944, 19.694], [5.694, 2.263, 23.778], [4.642, 9.117, 20.065], [4.83, 7.393, 17.921], [3.311, 5.901, 18.293], [6.826, 5.572, 19.198], [8.462, 0.51, 22.025], [0.488, 0.509, 21.835], [5.737, 0.509, 21.824], [8.786, 9.334, 18.155], [9.574, 5.764, 22.31], [5.879, 7.15, 15.028], [6.786, 2.647, 18.903], [10.089, 0.578, 17.993], [9.386, 0.719, 14.447], [3.345, 3.698, 11.996], [4.051, 3.29, 16.133], [1.369, 2.084, 12.741], [5.524, 1.982, 15.098], [4.377, 4.155, 18.11], [8.859, 3.238, 11.526], [10.301, 9.784, 13.094], [2.943, 5.545, 16.389], [7.731, 6.784, 13.967], [9.264, 8.145, 13.978], [5.746, 0.598, 19.569], [8.445, 5.994, 17.86], [7.541, 8.155, 19.226], [5.605, 3.155, 13.197], [3.714, 10.044, 13.712], [3.807, 6.552, 14.652], [3.782, 8.819, 15.819], [6.895, 4.884, 12.501]]}, "run_times": ["melt and quench of 2 cells with the learned potential PET-MAD, 64 runs (166 atoms): 2,122 to 6,489 s each on 4 vCPUs (AMD EPYC, Intel Xeon).", "r²SCAN relaxation, 128 runs (166 atoms): 437 to 18,633 s each on 16 vCPUs (AMD EPYC, Intel Xeon).", "HSE06 single point, 4 runs (166 atoms): 492 to 839 s each on 16 vCPUs (AMD EPYC)."]}